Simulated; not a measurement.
{"formula": "IrCu2Ga8", "space_group": "C2/m", "property": "relaxed structure and formation energy", "method": {"name": "r²SCAN", "program": "dft", "known_error": "On alloys and other crystals with few anions or none in our tests, it missed measured formation enthalpies by 0.05 eV per atom and volumes by 1.5% on average. Its competing phases and elements may have used any of our builds. Put on one zero, their energies agreed within 0.13 meV per atom in nine of ten, but about one magnetic run in fifty ended in another state."}, "notes": ["A learned potential took the relaxation's first steps, and DFT finished it. No distortion of lower symmetry was looked for, except any that an order of spins or orbitals brings, so the crystal may be unstable against one.", "The values with spin–orbit coupling rest on a further run, with no atom moved. All the others leave it out.", "The hull is built from a list of measured and predicted phases of these elements, in the same method. Most of those were relaxed by a learned potential and then loosely by DFT, which in a few left the potential's cell as it was.", "In our tests the cohesive energies of 22 transition metals missed by 0.4 eV per atom on average, and a compound carries its elements' errors in proportion.", "The states at the Fermi level are averaged over about 0.1 eV.", "A label such as Ga1 counts that element's sites, in the structure's order.", "The formation energy is relative to fcc Ir, fcc Cu and α-Ga.", "Our list of phases has no other structure of this formula, so none was compared."], "values": {"formation_energy_eV_per_atom": -0.106, "energy_above_hull_meV_per_atom": 102, "cohesive_energy_eV_per_atom": 3.53, "band_gap_eV": 0.0, "states_at_fermi_level_per_eV_per_atom": 0.28, "unenhanced_sommerfeld_coefficient_mJ_per_K2_per_mol_of_atoms": 0.67, "density_g_per_cm3": 8.18, "volume_Å3_per_atom": 16.18, "magnetic_order": "none", "formation_energy_with_spin_orbit_eV_per_atom": -0.102, "band_gap_with_spin_orbit_eV": 0.0, "states_at_fermi_level_with_spin_orbit_per_eV_per_atom": 0.29, "dimensions_of_bonding": 3, "is_polar": false, "nearest_neighbours_Å": {"Ga–Ga": 2.43, "Ir–Ga": 2.49, "Cu–Ga": 2.61}, "neighbours": {"Ir": "8 Ga (4 at 2.49, 2 at 2.51 and 2 at 2.58 Å) [cube]", "Cu": "9 Ga at 2.61 to 2.81 Å and 2 Cu at 3.18 Å", "Ga1": "1 Ir at 2.51 Å, 7 Ga at 2.57 to 2.93 Å and 2 Cu at 2.61 Å", "Ga2": "6 Ga at 2.57 to 2.96 Å, 1 Ir at 2.58 Å and 3 Cu (2 at 2.66 and 1 at 2.81 Å)", "Ga3": "4 Cu (1 at 2.67, 1 at 2.69 and 2 at 2.72 Å) and 7 Ga (3 at 2.71, 2 at 2.87 and 2 at 2.93 Å)", "Ga4": "6 Ga (1 at 2.43 and 5 at 2.91 to 2.96 Å) and 2 Ir at 2.49 Å"}, "lowest_mixture_of_other_formulas": [{"formula": "CuGa2", "space_group": "Fm-3m", "share_of_atoms": 0.545, "formation_energy_eV_per_atom": -0.099, "structure_is_by_analogy": true}, {"formula": "Ir2Ga9", "space_group": "Pc", "share_of_atoms": 0.389, "formation_energy_eV_per_atom": -0.312, "structure_is_from": "the Materials Project"}, {"formula": "Ir4Ga9", "space_group": "I4_1/acd", "share_of_atoms": 0.066, "formation_energy_eV_per_atom": -0.486, "structure_is_by_analogy": true}], "energy_above_that_mixture_meV_per_atom": 102}, "structure": {"cell": {"a": 16.835, "b": 4.038, "c": 5.33, "beta": 100.78}, "sites": [["Ir", "2a", 0, 0, 0], ["Cu", "4i", 0.3045, 0, 0.3765], ["Ga", "4i", 0.1228, 0, 0.7956], ["Ga", "4i", 0.135, 0, 0.3224], ["Ga", "4i", 0.2867, 0, 0.8676], ["Ga", "4i", 0.4955, 0, 0.725]], "relaxed_in": "r²SCAN", "before_relaxation": {"source": "a calculated one from the Alexandria database", "space_group": "C2/m", "cell": {"a": 16.769, "b": 4.191, "c": 5.404, "beta": 103.88}, "sites": [["Ir", "2a", 0, 0, 0], ["Cu", "4i", 0.309, 0, 0.3685], ["Ga", "4i", 0.1157, 0, 0.78], ["Ga", "4i", 0.1425, 0, 0.3216], ["Ga", "4i", 0.2876, 0, 0.8681], ["Ga", "4i", 0.4835, 0, 0.7185]]}}, "notes_on_the_results": {"notes": ["The CuGa₂ in the mixture lies 21 meV per atom below a measured form, which is in space group P4/mmm (COD 1524302).", "No moments survive from a start with parallel spins."]}, "run_times": {"relaxation_and_ground_state": ["The learned potential PET-MAD, first guess at the structure, which DFT may not use (11 atoms): 11 s on 4 vCPUs (AMD EPYC).", "r²SCAN single point, 2 runs (11 atoms): 19 s (216 k-points, light settings) and 21 s (64 k-points, spin-polarised) on 4 vCPUs (Intel Xeon).", "r²SCAN single point, 2 runs (11 atoms): 5 s (216 k-points, spin-polarised, light settings) and 11 s (576 k-points) on 16 vCPUs.", "r²SCAN relaxation, 2 runs (11 atoms): 18 s (240 k-points, 9 steps) and 53 s (576 k-points, 7 steps) on 16 vCPUs.", "r²SCAN single point with band energies (11 atoms, 240 k-points, bands at 341 k-points): 20 s on 16 vCPUs (Intel Xeon).", "r²SCAN single point with density of states (11 atoms, 120 k-points, 960-point k-mesh for the density of states): 9 s on 16 vCPUs (AMD EPYC).", "r²SCAN+SOC single point with density of states (11 atoms, 120 k-points, 960-point k-mesh for the density of states): 87 s on 16 vCPUs (Intel Xeon).", "Together these used 58 vCPU-minutes."]}}